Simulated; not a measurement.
{"formula": "ZrTi5", "space_group": "Cmmm", "property": "plasma frequency and Fermi velocity", "method": {"name": "r²SCAN", "program": "The DFT code and BoltzTraP2 26.3.1", "known_error": "In our tests on 28 metals, its plasma frequencies missed the measured ones by 13% in the median and were mostly too high, most of all in the magnets Fe and FeSn, at 1.7 and 2.6 times the measured."}, "notes": ["BoltzTraP2 interpolated the bands from 1904 irreducible k-points. The sums over the Fermi surface are at 300 K, without spin–orbit coupling. The plasma frequency is Drude's, unscreened. All electrons are taken to have one mean free path λ, which isn't calculated. Correlations that make electrons heavier are left out.", "These are the figures of the magnetic order that is given, and can change much with that order."], "caution": "The crystal's structure or ground state is in some doubt; see the notes after the results.", "structure": {"cell": {"a": 4.165, "b": 12.718, "c": 4.164}, "sites": [["Zr", "2a", 0, 0, 0], ["Ti", "2c", 0.5, 0, 0.5], ["Ti", "4i", 0, 0.327, 0], ["Ti", "4j", 0, 0.1722, 0.5]], "relaxed_in": "r²SCAN", "starting_structure": "a calculated one from the Alexandria database"}, "values": {"plasma_frequency_eV": 3.92, "rms_fermi_velocity_1e5_m_per_s": 2.86, "resistivity_times_mean_free_path_1e-16_ohm_m2": 9.66, "lowest_plasma_frequency_eV": 3.65, "highest_plasma_frequency_eV": 4.04, "resistivity_times_mean_free_path_along_best_axis_1e-16_ohm_m2": 8.75, "resistivity_times_mean_free_path_along_worst_axis_1e-16_ohm_m2": 12.1}, "ground_state": {"method": "r²SCAN", "program": "dft", "energy_above_hull_meV_per_atom": 101, "magnetic_order": "antiferromagnetic"}, "notes_on_the_results": {"notes": ["The plasma frequency is 4.04 eV along c, 4.04 along a and 3.65 along b, with a root mean square of 3.92. On their own k-mesh, these sums have 1.31 states per eV and atom at the Fermi level.", "The resistivity times λ is 8.75 × 10⁻¹⁶ Ω m² along c, 8.79 along a and 12.1 along b, with a harmonic mean of 9.66.", "The remaining notes are on the crystal's structure and ground state.", "Another structure of this formula, one from OQMD in space group C2/c, lies 73 meV per atom below the crystal.", "Only some starts reach its moments, and DFT often gives such a metal moments that the real one lacks, so this one's may not be real."]}, "run_times": {"this_property": ["r²SCAN single point with band energies, 11 runs (12 atoms, 384 k-points, spin-polarised): from 63 s (bands at 109 k-points) to 2.6 min (bands at 320 k-points) on 16 vCPUs (Intel Xeon), summing to 19 min.", "BoltzTraP2, band interpolation and Boltzmann transport, 4 runs (12 atoms, 34 bands): from 9 s (270 irreducible k-points) to 32 s (1,904 irreducible k-points) on 4 vCPUs (AMD EPYC), summing to 64 s.", "Together these used 5.2 vCPU-hours."]}}